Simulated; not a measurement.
{"formula": "RbPmF4", "space_group": "Pnma", "property": "effective masses", "method": {"name": "r²SCAN without spin–orbit coupling or phonons, as the bare bands' conductivity masses, averaged over each edge's carriers at 300 K", "program": "Our DFT code and BoltzTraP2 26.3.1"}, "notes": ["A carrier's mass is the harmonic mean over directions.", "The distance to the next band is the least at one k-point, among the states within 0.1 eV of the edge.", "Real 4f levels, which are left out, can lie within the gap, and then take the place of a band edge.", "Values are capped at 50 mₑ. A heavier mass is only rough, and the interpolation's noise can make it far too light.", "Coordinates of k are in the reciprocal axes of the conventional cell.", "The remaining notes are on the crystal's structure and ground state.", "Pm is calculated as trivalent, with its 4f electrons held in the core, so their moment and levels are left out. Its PAW file is pslibrary's, regenerated with an added f projector that was set by agreement with VASP.", "The gap in r²SCAN is usually too narrow, but the 4f levels that are left out, above all Pr's and Tb's, can really lie inside a wide gap, and make the real one narrower still."], "caution": "Some of these results are doubtful; see the notes after them.", "values": {"electron_mass_mₑ": 0.64, "electron_masses_by_direction_mₑ": {"along b": 0.52, "along a": 0.63, "along c": 0.83}, "electron_density_of_states_mass_mₑ": 0.62, "effective_density_of_conduction_states_at_300_K_per_cm3": 1.2e+19, "conduction_bottom_at": "Γ", "distance_to_the_next_conduction_band_eV": 0.07, "hole_mass_mₑ": 17, "hole_masses_by_direction_mₑ": {"along b": 11, "along a": 14, "along c": "over 50"}, "hole_density_of_states_mass_mₑ": 20, "effective_density_of_valence_states_at_300_K_per_cm3": 2.2e+21, "valence_top_at": "near k = (0.37, 0.45, 0.08)", "distance_to_the_next_valence_band_eV": 0.0}, "structure": {"cell": {"a": 6.321, "b": 3.726, "c": 16.055}, "sites": [["Rb", "4c", 0.2246, 0.25, 0.2012], ["Pm", "4c", 0.2518, 0.25, 0.9436], ["F", "4c", 0.0001, 0.25, 0.055], ["F", "4c", 0.099, 0.25, 0.8152], ["F", "4c", 0.1096, 0.25, 0.3726], ["F", "4c", 0.1331, 0.25, 0.5366]], "relaxed_in": "r²SCAN", "starting_structure": "a calculated one from the Alexandria database"}, "ground_state": {"method": "r²SCAN", "program": "our DFT code", "energy_above_hull_meV_per_atom": 0, "magnetic_order_without_4f_moments": "none"}, "notes_on_the_results": {"notes": ["Holes, whose edge lies at a point near k = (0.37, 0.45, 0.08): 10.9 mₑ along b, 14.4 along a and 51 along c, with a harmonic mean of 16.6. Their density-of-states mass, with all bands and valleys, is 20.0 mₑ. At the edge's own wavevector, the next band lies 0.02 eV lower. Among the states within 0.1 eV of the edge, that vertical distance falls to zero."], "on_the_method": {"known_error": "We have no test on bands as narrow as its holes', whose masses depend strongly on the functional, and whose real carriers often hop as small polarons."}}, "run_times": {"this_property": ["Our DFT code, r²SCAN single point with band energies, 6 runs (24 atoms, 24 k-points): from 8 s (bands at 21 k-points) to 62 s (bands at 172 k-points) on 16 vCPUs (Intel Xeon), summing to 3.2 min.", "Our DFT code, r²SCAN single point with band energies (24 atoms, 24 k-points, bands at 1 k-point): 20 s on 4 vCPUs (Intel Xeon).", "BoltzTraP2, band interpolation and Boltzmann transport (24 atoms, 15 bands, 301 irreducible k-points): 11 s on 4 vCPUs (AMD EPYC).", "Together these used 54 vCPU-minutes."]}}